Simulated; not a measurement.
{"formula": "Li2O2", "space_group": "Immm", "property": "electronic permittivity and Born charges", "method": {"name": "HSE06 perturbation theory, with the ions held, on the structure from r²SCAN", "program": "dft", "known_error": "In our tests of HSE06 on 19 crystals without moments, the electronic permittivity was typically 2% from the measured one, and at worst 35% too low."}, "notes": ["The indices and the reflectance, at normal incidence, hold well below the gap and above the vibrations, and the polarisability is by Clausius and Mossotti's relation. A single permittivity is a mean over directions, and the single index and the reflectance follow from the mean electronic permittivity. The principal indices are listed lowest first, and the birefringence is their spread.", "Tensors have x along a and y in the plane of a and b, and a Born tensor is that of the atom at its site's listed position, with a row for each direction of the field.", "The remaining notes are on the crystal's structure and ground state.", "The gap in r²SCAN is typically 20 to 30% too narrow, by our tests."], "caution": "Some of these results are doubtful; see the notes after them.", "values": {"electronic_permittivity": 2.55, "refractive_index": 1.6, "principal_refractive_indices": [1.511, 1.529, 1.741], "birefringence": 0.23, "reflectance_below_the_gap": 0.053, "electronic_polarisability_Å3_per_formula_unit": 2.74, "electronic_permittivity_tensor": [[2.34, 0, 0], [0, 3.03, 0], [0, 0, 2.28]], "born_charges_e": [{"site": "Li", "mean": 1.04, "tensor": [[1.07, 0, 0], [0, 0.97, 0], [0, 0, 1.08]]}, {"site": "O", "mean": -1.04, "tensor": [[-1.07, 0, 0], [0, -0.97, 0], [0, 0, -1.08]]}]}, "structure": {"cell": {"a": 3.053, "b": 4.148, "c": 5.325}, "sites": [["Li", "4i", 0, 0, 0.2821], ["O", "4g", 0, 0.3184, 0]], "relaxed_in": "r²SCAN", "starting_structure": "a guess, made by putting other elements into another crystal's structure, and relaxing or resizing it with learned potentials"}, "ground_state": {"method": "r²SCAN", "program": "dft", "energy_above_hull_meV_per_atom": 51, "magnetic_order": "none"}, "notes_on_the_results": {"notes": ["The structure's stability wasn't tested in HSE06. In r²SCAN a vibration at Γ is imaginary, at 104i cm⁻¹.", "The remaining notes are on the crystal's structure and ground state.", "The crystal lies 51 meV per atom above another structure of this formula, one from the Materials Project in space group P6_3/mmc."]}, "run_times": {"this_property": ["HSE06 single point (4 atoms, 72 k-points): 4 s on 16 vCPUs (Intel Xeon).", "HSE06 DFPT permittivity and Born charges with their ground state (4 atoms, 72 k-points, further k-points of its own for the field's response): 20 s on 16 vCPUs (Intel Xeon).", "Together these used 6.4 vCPU-minutes."]}}